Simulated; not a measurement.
{"series": "Ions by the loss of OH from Al(OH)2X, in the gas", "what_changes": "the ligand X", "about": "These values are gathered from the members' own records, and the series may have further members that aren't given here. A pair of members is compared in the methods that have both. The methods disagree on it if two put it in opposite orders, each by more than any stated margin, and it's otherwise too close to tell if one is within that margin. Signs are counted likewise. A percentage is null where the mean size is within the margin. Agreement between methods doesn't show that they're right.", "quantities": [{"quantity": "the threshold at 0 K of dissociative attachment, with the electron on what is lost, in eV", "methods_and_checks": ["A threshold is the least energy that an electron has to bring for the parts at rest, with no barrier or resonance calculated, and a negative one means that the step gives out energy. Single points in PySCF, in a triple-zeta basis with diffuse functions (quadruple zeta for CCSD(T)), on ωB97X-D3(BJ) structures, with a shared spin–orbit shift and, unless the value is vertical, zero-point energy. A member may never have been made. Each ion has the lowest form that any start reached. Other isomers weren't searched for, and may lie lower. Thresholds of attachment aren't checked against measurements."], "members": [{"member": "e⁻ + AlH(OH)2 → AlH(OH) + OH⁻ (X = H)", "ωB97M-V": 3.88, "PBE0-D3(BJ)": 3.71, "r²SCAN-D4": 3.71, "B2GP-PLYP-D3(BJ)": 3.78, "CCSD(T)": 3.8}, {"member": "e⁻ + AlMe(OH)2 → AlMe(OH) + OH⁻ (X = Me)", "ωB97M-V": 3.89, "PBE0-D3(BJ)": 3.72, "r²SCAN-D4": 3.72, "B2GP-PLYP-D3(BJ)": 3.78, "CCSD(T)": 3.81}, {"member": "e⁻ + AlF(OH)2 → AlF(OH) + OH⁻ (X = F)", "ωB97M-V": 3.82, "PBE0-D3(BJ)": 3.66, "r²SCAN-D4": 3.65, "B2GP-PLYP-D3(BJ)": 3.72, "CCSD(T)": 3.75}, {"member": "e⁻ + AlCl(OH)2 → AlCl(OH) + OH⁻ (X = Cl)", "ωB97M-V": 3.8, "PBE0-D3(BJ)": 3.64, "r²SCAN-D4": 3.64, "B2GP-PLYP-D3(BJ)": 3.7, "CCSD(T)": 3.74}, {"member": "e⁻ + Al(OH)3 → Al(OH)2 + OH⁻ (X = OH, hydroxo)", "ωB97M-V": 3.86, "PBE0-D3(BJ)": 3.68, "r²SCAN-D4": 3.67, "B2GP-PLYP-D3(BJ)": 3.76, "CCSD(T)": 3.78}], "agreement": {"margin": 0.05, "all methods": {"on_each_member's_sign": {"agree": 5, "disagree": 0}, "on_each_pair's_order": {"agree": 3, "disagree": 0, "too_close_to_tell": 7}}, "PBE0-D3(BJ) against ωB97M-V": {"on_each_member's_sign": {"agree": 5, "disagree": 0}, "on_each_pair's_order": {"agree": 3, "disagree": 0, "too_close_to_tell": 7}, "mean_difference": -0.168, "mean_absolute_difference_as_percent_of_the_mean_size": 4.4, "mean_absolute_difference_in_changes_between_members_as_percent_of_their_mean_size": null}, "r²SCAN-D4 against ωB97M-V": {"on_each_member's_sign": {"agree": 5, "disagree": 0}, "on_each_pair's_order": {"agree": 4, "disagree": 0, "too_close_to_tell": 6}, "mean_difference": -0.172, "mean_absolute_difference_as_percent_of_the_mean_size": 4.5, "mean_absolute_difference_in_changes_between_members_as_percent_of_their_mean_size": null}, "B2GP-PLYP-D3(BJ) against ωB97M-V": {"on_each_member's_sign": {"agree": 5, "disagree": 0}, "on_each_pair's_order": {"agree": 5, "disagree": 0, "too_close_to_tell": 5}, "mean_difference": -0.102, "mean_absolute_difference_as_percent_of_the_mean_size": 2.6, "mean_absolute_difference_in_changes_between_members_as_percent_of_their_mean_size": null}, "CCSD(T) against ωB97M-V": {"on_each_member's_sign": {"agree": 5, "disagree": 0}, "on_each_pair's_order": {"agree": 3, "disagree": 0, "too_close_to_tell": 7}, "mean_difference": -0.074, "mean_absolute_difference_as_percent_of_the_mean_size": 1.9, "mean_absolute_difference_in_changes_between_members_as_percent_of_their_mean_size": null}}}, {"quantity": "the threshold at 0 K of dissociative ionisation, in eV", "methods_and_checks": ["A threshold is the least energy that an electron has to bring for the parts at rest, with no barrier or resonance calculated, and a negative one means that the step gives out energy. Single points in PySCF, in a triple-zeta basis with diffuse functions (quadruple zeta for CCSD(T)), on ωB97X-D3(BJ) structures, with a shared spin–orbit shift and, unless the value is vertical, zero-point energy. A member may never have been made. Each ion has the lowest form that any start reached. Other isomers weren't searched for, and may lie lower. The check that follows covers only the members that are marked as within it. On 16 measured thresholds of dissociative ionisation (of halomethanes, three hydrides and three carbonyls), ωB97M-V is off by a mean of 0.25 eV (2.1%), which passes the limit of 3% that was set beforehand, as do its trends."], "members": [{"member": "e⁻ + AlH(OH)2 → AlH(OH)⁺ + OH + 2 e⁻ (X = H)", "ωB97M-V": 12.53, "PBE0-D3(BJ)": 12.49, "r²SCAN-D4": 12.57, "B2GP-PLYP-D3(BJ)": 12.56, "CCSD(T)": 12.64}, {"member": "e⁻ + AlMe(OH)2 → AlMe(OH)⁺ + OH + 2 e⁻ (X = Me)", "ωB97M-V": 12.04, "PBE0-D3(BJ)": 11.97, "r²SCAN-D4": 12.07, "B2GP-PLYP-D3(BJ)": 12.07, "CCSD(T)": 12.19}, {"member": "e⁻ + AlF(OH)2 → AlF(OH)⁺ + OH + 2 e⁻ (X = F)", "ωB97M-V": 13.35, "PBE0-D3(BJ)": 13.29, "r²SCAN-D4": 13.34, "B2GP-PLYP-D3(BJ)": 13.37, "CCSD(T)": 13.44}, {"member": "e⁻ + AlCl(OH)2 → AlCl(OH)⁺ + OH + 2 e⁻ (X = Cl)", "ωB97M-V": 12.96, "PBE0-D3(BJ)": 12.89, "r²SCAN-D4": 12.96, "B2GP-PLYP-D3(BJ)": 12.97, "CCSD(T)": 13.07}, {"member": "e⁻ + Al(OH)3 → Al(OH)2⁺ + OH + 2 e⁻ (X = OH, hydroxo)", "note": "Al(OH)2⁺ keeps 2 imaginary modes, of up to 89i cm⁻¹, which pushing the atoms that way didn't remove.", "ωB97M-V": 12.71, "PBE0-D3(BJ)": 12.65, "r²SCAN-D4": 12.7, "B2GP-PLYP-D3(BJ)": 12.72, "CCSD(T)": 12.81}], "agreement": {"margin": 0.05, "all methods": {"on_each_member's_sign": {"agree": 5, "disagree": 0}, "on_each_pair's_order": {"agree": 10, "disagree": 0}}, "PBE0-D3(BJ) against ωB97M-V": {"on_each_member's_sign": {"agree": 5, "disagree": 0}, "on_each_pair's_order": {"agree": 10, "disagree": 0}, "mean_difference": -0.06, "mean_absolute_difference_as_percent_of_the_mean_size": 0.5, "mean_absolute_difference_in_changes_between_members_as_percent_of_their_mean_size": 2.3}, "r²SCAN-D4 against ωB97M-V": {"on_each_member's_sign": {"agree": 5, "disagree": 0}, "on_each_pair's_order": {"agree": 10, "disagree": 0}, "mean_difference": 0.01, "mean_absolute_difference_as_percent_of_the_mean_size": 0.1, "mean_absolute_difference_in_changes_between_members_as_percent_of_their_mean_size": 4.6}, "B2GP-PLYP-D3(BJ) against ωB97M-V": {"on_each_member's_sign": {"agree": 5, "disagree": 0}, "on_each_pair's_order": {"agree": 10, "disagree": 0}, "mean_difference": 0.02, "mean_absolute_difference_as_percent_of_the_mean_size": 0.2, "mean_absolute_difference_in_changes_between_members_as_percent_of_their_mean_size": 2.0}, "CCSD(T) against ωB97M-V": {"on_each_member's_sign": {"agree": 5, "disagree": 0}, "on_each_pair's_order": {"agree": 10, "disagree": 0}, "mean_difference": 0.112, "mean_absolute_difference_as_percent_of_the_mean_size": 0.9, "mean_absolute_difference_in_changes_between_members_as_percent_of_their_mean_size": 4.3}}}, {"quantity": "the threshold at 0 K of dissociative attachment, with the electron on what remains, in eV", "methods_and_checks": ["A threshold is the least energy that an electron has to bring for the parts at rest, with no barrier or resonance calculated, and a negative one means that the step gives out energy. Single points in PySCF, in a triple-zeta basis with diffuse functions (quadruple zeta for CCSD(T)), on ωB97X-D3(BJ) structures, with a shared spin–orbit shift and, unless the value is vertical, zero-point energy. A member may never have been made. Each ion has the lowest form that any start reached. Other isomers weren't searched for, and may lie lower. Thresholds of attachment aren't checked against measurements."], "members": [{"member": "e⁻ + AlH(OH)2 → AlH(OH)⁻ + OH (X = H)", "ωB97M-V": 4.46, "PBE0-D3(BJ)": 4.31, "r²SCAN-D4": 4.44, "B2GP-PLYP-D3(BJ)": 4.58, "CCSD(T)": 4.48}, {"member": "e⁻ + AlMe(OH)2 → AlMe(OH)⁻ + OH (X = Me)", "ωB97M-V": 4.49, "PBE0-D3(BJ)": 4.35, "r²SCAN-D4": 4.45, "B2GP-PLYP-D3(BJ)": 4.55, "CCSD(T)": 4.46}, {"member": "e⁻ + AlF(OH)2 → AlF(OH)⁻ + OH (X = F)", "ωB97M-V": 3.77, "PBE0-D3(BJ)": 3.66, "r²SCAN-D4": 3.79, "B2GP-PLYP-D3(BJ)": 3.88, "CCSD(T)": 3.83}, {"member": "e⁻ + AlCl(OH)2 → AlCl(OH)⁻ + OH (X = Cl)", "ωB97M-V": 3.46, "PBE0-D3(BJ)": 3.37, "r²SCAN-D4": 3.53, "B2GP-PLYP-D3(BJ)": 3.58, "CCSD(T)": 3.55}, {"member": "e⁻ + Al(OH)3 → Al(OH)2⁻ + OH (X = OH, hydroxo)", "ωB97M-V": 4.06, "PBE0-D3(BJ)": 3.94, "r²SCAN-D4": 4.06, "B2GP-PLYP-D3(BJ)": 4.16, "CCSD(T)": 4.1}], "agreement": {"margin": 0.05, "all methods": {"on_each_member's_sign": {"agree": 5, "disagree": 0}, "on_each_pair's_order": {"agree": 9, "disagree": 0, "too_close_to_tell": 1}}, "PBE0-D3(BJ) against ωB97M-V": {"on_each_member's_sign": {"agree": 5, "disagree": 0}, "on_each_pair's_order": {"agree": 9, "disagree": 0, "too_close_to_tell": 1}, "mean_difference": -0.122, "mean_absolute_difference_as_percent_of_the_mean_size": 3.0, "mean_absolute_difference_in_changes_between_members_as_percent_of_their_mean_size": 5.5}, "r²SCAN-D4 against ωB97M-V": {"on_each_member's_sign": {"agree": 5, "disagree": 0}, "on_each_pair's_order": {"agree": 9, "disagree": 0, "too_close_to_tell": 1}, "mean_difference": 0.006, "mean_absolute_difference_as_percent_of_the_mean_size": 0.7, "mean_absolute_difference_in_changes_between_members_as_percent_of_their_mean_size": 9.5}, "B2GP-PLYP-D3(BJ) against ωB97M-V": {"on_each_member's_sign": {"agree": 5, "disagree": 0}, "on_each_pair's_order": {"agree": 9, "disagree": 0, "too_close_to_tell": 1}, "mean_difference": 0.102, "mean_absolute_difference_as_percent_of_the_mean_size": 2.5, "mean_absolute_difference_in_changes_between_members_as_percent_of_their_mean_size": 5.1}, "CCSD(T) against ωB97M-V": {"on_each_member's_sign": {"agree": 5, "disagree": 0}, "on_each_pair's_order": {"agree": 9, "disagree": 0, "too_close_to_tell": 1}, "mean_difference": 0.036, "mean_absolute_difference_as_percent_of_the_mean_size": 1.2, "mean_absolute_difference_in_changes_between_members_as_percent_of_their_mean_size": 10.2}}}]}